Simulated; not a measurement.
{"formula": "CdSiP2", "space_group": "I-42d", "property": "stiffness", "units": {"bulk modulus": "GPa", "isotropic shear modulus": "GPa", "isotropic Young's modulus": "GPa", "elastic constant C₁₁": "GPa", "elastic constant C₁₂": "GPa", "elastic constant C₁₃": "GPa", "elastic constant C₃₃": "GPa", "elastic constant C₄₄": "GPa", "elastic constant C₆₆": "GPa"}, "notes": ["The starting structure is a calculated one from the Open Quantum Materials Database, with 8 atoms in the primitive cell.", "A method without structure_from relaxed the crystal itself. Its time sums all of its runs on this crystal, with any search of magnetic orders. A method with structure_from starts from that ground state, whose runs its time leaves out, and so does one with relaxed_again_from, which then relaxes the crystal by its own method. Runs on elements and free atoms, which many crystals share, are mostly left out too. Machines differ, so like runs' times can differ severalfold. K-points are counted before symmetry."], "calculated": {"learned potentials": [{"method": "PET-MAD, Reuss's bound at 300 K, on a structure that the potential relaxed and DFT didn't", "program": "the learned potential PET-MAD", "relaxed_again_from": "r²SCAN", "calculation": "quasi-harmonic phonons in a learned potential", "values": {"bulk modulus": 74.5}, "details": {"bulk modulus": "and 76.9 at 0 K without vibrations"}, "vCPU_hours": 0.15, "longest_run": "The learned potential PET-MAD, relaxation, and quasi-harmonic phonons in supercells (8-atom unit cell): 2.1 min on 4 vCPUs (AMD EPYC)"}, {"method": "PET-OMAD, Reuss's bound at 300 K, on a structure that the potential relaxed and DFT didn't", "program": "the learned potential PET-OMAD", "relaxed_again_from": "r²SCAN", "calculation": "quasi-harmonic phonons in a learned potential", "values": {"bulk modulus": 78.7}, "details": {"bulk modulus": "and 81.0 at 0 K without vibrations"}, "vCPU_hours": 0.11, "longest_run": "The learned potential PET-OMAD, relaxation, and quasi-harmonic phonons in supercells (8-atom unit cell): 87 s on 4 vCPUs (AMD EPYC)"}], "the local density approximation": [{"method": "LDA", "program": "our DFT code", "structure_from": "LDA", "calculation": "small strains", "values": {"bulk modulus": 88.1, "isotropic shear modulus": 42.8, "isotropic Young's modulus": 110, "isotropic Poisson's ratio": 0.291, "elastic constant C₁₁": 131, "elastic constant C₁₂": 66.1, "elastic constant C₁₃": 70.8, "elastic constant C₃₃": 117, "elastic constant C₄₄": 57.1, "elastic constant C₆₆": 56.1}, "vCPU_hours": 0.15, "longest_run": "Our DFT code, LDA relaxation in a fixed cell for the elastic constants (8 atoms, 147 k-points, 5 steps): 37 s on 4 vCPUs (Intel Xeon)"}], "GGAs": [{"method": "AM05", "program": "VASP 6.6.1", "structure_from": "AM05", "calculation": "small strains", "values": {"bulk modulus": 80.9, "isotropic shear modulus": 41.2, "isotropic Young's modulus": 106, "isotropic Poisson's ratio": 0.283, "elastic constant C₁₁": 122, "elastic constant C₁₂": 59.1, "elastic constant C₁₃": 64.4, "elastic constant C₃₃": 109, "elastic constant C₄₄": 55.0, "elastic constant C₆₆": 53.3}}, {"method": "BLYP", "program": "our DFT code", "structure_from": "BLYP", "calculation": "small strains", "values": {"bulk modulus": 63.6, "isotropic shear modulus": 39.1, "isotropic Young's modulus": 97.3, "isotropic Poisson's ratio": 0.245, "elastic constant C₁₁": 104, "elastic constant C₁₂": 41.7, "elastic constant C₁₃": 47.5, "elastic constant C₃₃": 91.2, "elastic constant C₄₄": 51.9, "elastic constant C₆₆": 47.8}, "vCPU_hours": 0.19, "longest_run": "Our DFT code, BLYP relaxation in a fixed cell for the elastic constants (8 atoms, 5×5×5 k-mesh, 5 steps): 51 s on 4 vCPUs (Intel Xeon)"}, {"method": "PBE", "program": "our DFT code", "structure_from": "PBE", "calculation": "small strains", "values": {"bulk modulus": 74.7, "isotropic shear modulus": 39.3, "isotropic Young's modulus": 100, "isotropic Poisson's ratio": 0.276, "elastic constant C₁₁": 115, "elastic constant C₁₂": 52.7, "elastic constant C₁₃": 59.2, "elastic constant C₃₃": 100, "elastic constant C₄₄": 52.9, "elastic constant C₆₆": 49.8}, "vCPU_hours": 0.13, "longest_run": "Our DFT code, PBE relaxation in a fixed cell for the elastic constants (8 atoms, 5×5×5 k-mesh, 5 steps): 43 s on 4 vCPUs (Intel Xeon)"}, {"method": "PBEsol", "program": "our DFT code", "structure_from": "PBEsol", "calculation": "small strains", "values": {"bulk modulus": 82.9, "isotropic shear modulus": 40.4, "isotropic Young's modulus": 104, "isotropic Poisson's ratio": 0.29, "elastic constant C₁₁": 124, "elastic constant C₁₂": 61.2, "elastic constant C₁₃": 66.9, "elastic constant C₃₃": 109, "elastic constant C₄₄": 54.3, "elastic constant C₆₆": 52.4}, "vCPU_hours": 0.14, "longest_run": "Our DFT code, PBEsol relaxation in a fixed cell for the elastic constants (8 atoms, 5×5×5 k-mesh, 5 steps): 40 s on 4 vCPUs (Intel Xeon)"}, {"method": "PBEsol, Reuss's bound at 300 K, on the crystal relaxed again in that", "program": "Our DFT code; the learned potential PET-OMAD; the learned potential PET-MAD; the learned potential PET-OMat", "relaxed_again_from": "r²SCAN", "calculation": "quasi-harmonic phonons", "notes": ["Learned potentials only chose its wavevectors and screened its stability."], "values": {"bulk modulus": 80.6}, "details": {"bulk modulus": "and 82.8 at 0 K without vibrations"}, "vCPU_hours": 9.2, "longest_run": "Our DFT code, PBEsol single point (32 atoms, 45 k-points): 31 s on 16 vCPUs (Intel Xeon)"}, {"method": "revPBE", "program": "our DFT code", "structure_from": "revPBE", "calculation": "small strains", "values": {"bulk modulus": 70.3, "isotropic shear modulus": 38.5, "isotropic Young's modulus": 97.7, "isotropic Poisson's ratio": 0.268, "elastic constant C₁₁": 110, "elastic constant C₁₂": 48.2, "elastic constant C₁₃": 55.2, "elastic constant C₃₃": 95.4, "elastic constant C₄₄": 51.9, "elastic constant C₆₆": 48.1}, "vCPU_hours": 0.18, "longest_run": "Our DFT code, revPBE relaxation in a fixed cell for the elastic constants (8 atoms, 5×5×5 k-mesh, 5 steps): 51 s on 4 vCPUs (Intel Xeon)"}, {"method": "RPBE", "program": "our DFT code", "structure_from": "RPBE", "calculation": "small strains", "values": {"bulk modulus": 68.7, "isotropic shear modulus": 38.3, "isotropic Young's modulus": 96.8, "isotropic Poisson's ratio": 0.265, "elastic constant C₁₁": 109, "elastic constant C₁₂": 46.6, "elastic constant C₁₃": 53.7, "elastic constant C₃₃": 93.7, "elastic constant C₄₄": 51.6, "elastic constant C₆₆": 47.4}, "vCPU_hours": 0.13, "longest_run": "Our DFT code, RPBE relaxation in a fixed cell for the elastic constants (8 atoms, 5×5×5 k-mesh, 5 steps): 47 s on 4 vCPUs (Intel Xeon)"}], "GGAs with dispersion forces": [{"method": "BEEF-vdW", "program": "VASP 6.6.1", "structure_from": "BEEF-vdW", "calculation": "small strains", "values": {"bulk modulus": 73.8, "isotropic shear modulus": 39.0, "isotropic Young's modulus": 99.4, "isotropic Poisson's ratio": 0.275, "elastic constant C₁₁": 115, "elastic constant C₁₂": 51.2, "elastic constant C₁₃": 58.9, "elastic constant C₃₃": 97.1, "elastic constant C₄₄": 53.4, "elastic constant C₆₆": 48.6}}, {"method": "optB86b-vdW", "program": "VASP 6.6.1", "structure_from": "optB86b-vdW", "calculation": "small strains", "values": {"bulk modulus": 78.8, "isotropic shear modulus": 38.8, "isotropic Young's modulus": 100.0, "isotropic Poisson's ratio": 0.289, "elastic constant C₁₁": 118, "elastic constant C₁₂": 57.6, "elastic constant C₁₃": 63.7, "elastic constant C₃₃": 103, "elastic constant C₄₄": 52.8, "elastic constant C₆₆": 49.9}}, {"method": "optB88-vdW", "program": "VASP 6.6.1", "structure_from": "optB88-vdW", "calculation": "small strains", "values": {"bulk modulus": 75.7, "isotropic shear modulus": 39.0, "isotropic Young's modulus": 99.8, "isotropic Poisson's ratio": 0.28, "elastic constant C₁₁": 116, "elastic constant C₁₂": 54.5, "elastic constant C₁₃": 60.5, "elastic constant C₃₃": 100, "elastic constant C₄₄": 53.0, "elastic constant C₆₆": 49.5}}, {"method": "PBE+D3", "program": "our DFT code", "structure_from": "PBE+D3", "calculation": "small strains", "values": {"bulk modulus": 82.2, "isotropic shear modulus": 39.4, "isotropic Young's modulus": 102, "isotropic Poisson's ratio": 0.293, "elastic constant C₁₁": 123, "elastic constant C₁₂": 60.4, "elastic constant C₁₃": 67.2, "elastic constant C₃₃": 105, "elastic constant C₄₄": 54.1, "elastic constant C₆₆": 51.1}, "vCPU_hours": 0.15, "longest_run": "Our DFT code, PBE+D3 relaxation in a fixed cell for the elastic constants (8 atoms, 5×5×5 k-mesh, 6 steps): 55 s on 4 vCPUs (Intel Xeon)"}, {"method": "rev-vdW-DF2", "program": "VASP 6.6.1", "structure_from": "rev-vdW-DF2", "calculation": "small strains", "values": {"bulk modulus": 77.9, "isotropic shear modulus": 38.9, "isotropic Young's modulus": 100, "isotropic Poisson's ratio": 0.286, "elastic constant C₁₁": 118, "elastic constant C₁₂": 56.7, "elastic constant C₁₃": 62.7, "elastic constant C₃₃": 102, "elastic constant C₄₄": 52.9, "elastic constant C₆₆": 49.9}}, {"method": "revPBE+D3", "program": "our DFT code", "structure_from": "revPBE+D3", "calculation": "small strains", "values": {"bulk modulus": 85.5, "isotropic shear modulus": 38.2, "isotropic Young's modulus": 99.8, "isotropic Poisson's ratio": 0.305, "elastic constant C₁₁": 126, "elastic constant C₁₂": 63.7, "elastic constant C₁₃": 71.6, "elastic constant C₃₃": 105, "elastic constant C₄₄": 53.6, "elastic constant C₆₆": 49.9}, "vCPU_hours": 0.11, "longest_run": "Our DFT code, revPBE+D3 relaxation in a fixed cell for the elastic constants (8 atoms, 5×5×5 k-mesh, 5 steps): 36 s on 4 vCPUs (Intel Xeon)"}, {"method": "rVV10", "program": "VASP 6.6.1", "structure_from": "rVV10", "calculation": "small strains", "values": {"bulk modulus": 74.1, "isotropic shear modulus": 38.7, "isotropic Young's modulus": 99.0, "isotropic Poisson's ratio": 0.277, "elastic constant C₁₁": 114, "elastic constant C₁₂": 52.9, "elastic constant C₁₃": 58.9, "elastic constant C₃₃": 99.1, "elastic constant C₄₄": 52.7, "elastic constant C₆₆": 48.9}}, {"method": "vdW-DF-cx", "program": "VASP 6.6.1", "structure_from": "vdW-DF-cx", "calculation": "small strains", "values": {"bulk modulus": 81.4, "isotropic shear modulus": 38.8, "isotropic Young's modulus": 100, "isotropic Poisson's ratio": 0.294, "elastic constant C₁₁": 121, "elastic constant C₁₂": 60.3, "elastic constant C₁₃": 66.3, "elastic constant C₃₃": 105, "elastic constant C₄₄": 52.8, "elastic constant C₆₆": 50.2}}, {"method": "vdW-DF2", "program": "VASP 6.6.1", "structure_from": "vdW-DF2", "calculation": "small strains", "values": {"bulk modulus": 61.9, "isotropic shear modulus": 36.7, "isotropic Young's modulus": 91.9, "isotropic Poisson's ratio": 0.253, "elastic constant C₁₁": 100, "elastic constant C₁₂": 40.9, "elastic constant C₁₃": 47.4, "elastic constant C₃₃": 86.0, "elastic constant C₄₄": 49.8, "elastic constant C₆₆": 44.6}}, {"method": "vdW-DF3-opt2", "program": "VASP 6.6.1", "structure_from": "vdW-DF3-opt2", "calculation": "small strains", "values": {"bulk modulus": 79.0, "isotropic shear modulus": 39.1, "isotropic Young's modulus": 101, "isotropic Poisson's ratio": 0.288, "elastic constant C₁₁": 119, "elastic constant C₁₂": 57.8, "elastic constant C₁₃": 63.7, "elastic constant C₃₃": 104, "elastic constant C₄₄": 53.1, "elastic constant C₆₆": 50.3}}], "meta-GGAs": [{"method": "LAK", "program": "VASP 6.6.1", "structure_from": "LAK", "calculation": "small strains", "values": {"bulk modulus": 80.9, "isotropic shear modulus": 44.2, "isotropic Young's modulus": 112, "isotropic Poisson's ratio": 0.269, "elastic constant C₁₁": 128, "elastic constant C₁₂": 55.5, "elastic constant C₁₃": 63.5, "elastic constant C₃₃": 109, "elastic constant C₄₄": 59.5, "elastic constant C₆₆": 54.8}}, {"method": "MS2", "program": "VASP 6.6.1", "structure_from": "MS2", "calculation": "small strains", "values": {"bulk modulus": 85.6, "isotropic shear modulus": 42.5, "isotropic Young's modulus": 109, "isotropic Poisson's ratio": 0.287, "elastic constant C₁₁": 129, "elastic constant C₁₂": 61.9, "elastic constant C₁₃": 69.0, "elastic constant C₃₃": 112, "elastic constant C₄₄": 57.3, "elastic constant C₆₆": 54.9}}, {"method": "OFR2", "program": "VASP 6.6.1", "structure_from": "OFR2", "calculation": "small strains", "values": {"bulk modulus": 82.3, "isotropic shear modulus": 40.4, "isotropic Young's modulus": 104, "isotropic Poisson's ratio": 0.289, "elastic constant C₁₁": 124, "elastic constant C₁₂": 60.1, "elastic constant C₁₃": 66.5, "elastic constant C₃₃": 108, "elastic constant C₄₄": 54.6, "elastic constant C₆₆": 52.3}}, {"method": "revTPSS", "program": "VASP 6.6.1", "structure_from": "revTPSS", "calculation": "small strains", "values": {"bulk modulus": 78.6, "isotropic shear modulus": 36.8, "isotropic Young's modulus": 95.4, "isotropic Poisson's ratio": 0.298, "elastic constant C₁₁": 118, "elastic constant C₁₂": 57.1, "elastic constant C₁₃": 65.0, "elastic constant C₃₃": 98.5, "elastic constant C₄₄": 50.7, "elastic constant C₆₆": 47.3}}, {"method": "r²SCAN", "program": "our DFT code", "structure_from": "r²SCAN", "calculation": "small strains", "values": {"bulk modulus": 83.1, "isotropic shear modulus": 42.5, "isotropic Young's modulus": 109, "isotropic Poisson's ratio": 0.281, "elastic constant C₁₁": 127, "elastic constant C₁₂": 58.6, "elastic constant C₁₃": 66.9, "elastic constant C₃₃": 110, "elastic constant C₄₄": 57.9, "elastic constant C₆₆": 54.0}, "vCPU_hours": 0.35, "longest_run": "Our DFT code, r²SCAN relaxation in a fixed cell for the elastic constants (8 atoms, 5×5×5 k-mesh, 6 steps): 34 s on 16 vCPUs (AMD EPYC)"}, {"method": "r²SCAN", "program": "VASP 6.6.1", "structure_from": "r²SCAN", "calculation": "small strains", "values": {"bulk modulus": 83.5, "isotropic shear modulus": 42.9, "isotropic Young's modulus": 110, "isotropic Poisson's ratio": 0.281, "elastic constant C₁₁": 128, "elastic constant C₁₂": 59.0, "elastic constant C₁₃": 67.1, "elastic constant C₃₃": 111, "elastic constant C₄₄": 58.4, "elastic constant C₆₆": 54.5}}, {"method": "r²SCAN+D3", "program": "our DFT code", "structure_from": "r²SCAN+D3", "calculation": "small strains", "values": {"bulk modulus": 86.1, "isotropic shear modulus": 42.7, "isotropic Young's modulus": 110, "isotropic Poisson's ratio": 0.287, "elastic constant C₁₁": 130, "elastic constant C₁₂": 61.8, "elastic constant C₁₃": 69.9, "elastic constant C₃₃": 112, "elastic constant C₄₄": 58.3, "elastic constant C₆₆": 54.8}, "vCPU_hours": 0.24, "longest_run": "Our DFT code, r²SCAN+D3 relaxation in a fixed cell for the elastic constants (8 atoms, 5×5×5 k-mesh, 5 steps): 46 s on 4 vCPUs (Intel Xeon)"}, {"method": "r²SCAN+D4", "program": "our DFT code", "structure_from": "r²SCAN+D4", "calculation": "small strains", "values": {"bulk modulus": 85.4, "isotropic shear modulus": 42.7, "isotropic Young's modulus": 110, "isotropic Poisson's ratio": 0.286, "elastic constant C₁₁": 130, "elastic constant C₁₂": 61.1, "elastic constant C₁₃": 69.2, "elastic constant C₃₃": 111, "elastic constant C₄₄": 58.2, "elastic constant C₆₆": 54.6}, "vCPU_hours": 0.46, "longest_run": "Our DFT code, r²SCAN+D4 relaxation in a fixed cell for the elastic constants (8 atoms, 5×5×5 k-mesh, 5 steps): 53 s on 16 vCPUs (AMD EPYC)"}, {"method": "r²SCAN+rVV10", "program": "our DFT code", "structure_from": "r²SCAN+rVV10", "calculation": "small strains", "values": {"bulk modulus": 85.5, "isotropic shear modulus": 42.1, "isotropic Young's modulus": 109, "isotropic Poisson's ratio": 0.289, "elastic constant C₁₁": 129, "elastic constant C₁₂": 61.4, "elastic constant C₁₃": 69.6, "elastic constant C₃₃": 111, "elastic constant C₄₄": 57.6, "elastic constant C₆₆": 53.9}, "vCPU_hours": 0.65, "longest_run": "Our DFT code, r²SCAN+rVV10 relaxation in a fixed cell for the elastic constants (8 atoms, 5×5×5 k-mesh, 5 steps): 42 s on 16 vCPUs (AMD EPYC)"}, {"method": "r²SCAN, Reuss's bound at 300 K", "program": "Our DFT code; the learned potential PET-OMAD; the learned potential PET-MAD; the learned potential PET-OMat", "structure_from": "r²SCAN", "calculation": "quasi-harmonic phonons", "notes": ["Learned potentials only chose its wavevectors and screened its stability."], "values": {"bulk modulus": 80.8}, "details": {"bulk modulus": "and 83.1 at 0 K without vibrations"}, "vCPU_hours": 4.1, "longest_run": "Our DFT code, r²SCAN single point (32 atoms, 32 k-points): 59 s on 16 vCPUs (Intel Xeon)"}, {"method": "SCAN", "program": "VASP 6.6.1", "structure_from": "SCAN", "calculation": "small strains", "values": {"bulk modulus": 85.2, "isotropic shear modulus": 44.0, "isotropic Young's modulus": 113, "isotropic Poisson's ratio": 0.28, "elastic constant C₁₁": 130, "elastic constant C₁₂": 60.7, "elastic constant C₁₃": 68.0, "elastic constant C₃₃": 115, "elastic constant C₄₄": 59.4, "elastic constant C₆₆": 56.1}}], "hybrid functionals": [{"method": "B3LYP", "program": "our DFT code", "structure_from": "B3LYP", "calculation": "small strains in a hybrid", "notes": ["Our DFT code strained the relaxed crystal in B3LYP. Its stresses are corrected for a coarse k-mesh by runs of r²SCAN."], "values": {"bulk modulus": 74.5, "isotropic shear modulus": 44.2, "isotropic Young's modulus": 111, "isotropic Poisson's ratio": 0.253, "elastic constant C₁₁": 120, "elastic constant C₁₂": 49.8, "elastic constant C₁₃": 56.5, "elastic constant C₃₃": 105, "elastic constant C₄₄": 58.6, "elastic constant C₆₆": 54.7}, "vCPU_hours": 0.39, "longest_run": "Our DFT code, r²SCAN relaxation in a fixed cell for the elastic constants (8 atoms, 5×5×5 k-mesh, 4 steps): 20 s on 4 vCPUs (Intel Xeon)"}, {"method": "HSE06", "program": "our DFT code", "structure_from": "HSE06", "calculation": "small strains in HSE06", "notes": ["Our DFT code strained the relaxed crystal in HSE06. Its stresses are corrected for a coarse k-mesh by runs of r²SCAN."], "values": {"bulk modulus": 83.4, "isotropic shear modulus": 43.4, "isotropic Young's modulus": 111, "isotropic Poisson's ratio": 0.278, "elastic constant C₁₁": 129, "elastic constant C₁₂": 58.8, "elastic constant C₁₃": 66.3, "elastic constant C₃₃": 111, "elastic constant C₄₄": 58.2, "elastic constant C₆₆": 55.0}, "vCPU_hours": 1.8, "longest_run": "Our DFT code, HSE06 relaxation in a fixed cell for the elastic constants (8 atoms, 32 k-points, 2 steps): 2.2 min on 16 vCPUs (Intel Xeon)"}, {"method": "HSE06+D3", "program": "our DFT code", "structure_from": "HSE06+D3", "calculation": "small strains in HSE06", "notes": ["Our DFT code strained the relaxed crystal in HSE06+D3. Its stresses are corrected for a coarse k-mesh by runs of r²SCAN+rVV10."], "values": {"bulk modulus": 91.7, "isotropic shear modulus": 43.7, "isotropic Young's modulus": 113, "isotropic Poisson's ratio": 0.295, "elastic constant C₁₁": 137, "elastic constant C₁₂": 67.6, "elastic constant C₁₃": 75.0, "elastic constant C₃₃": 117, "elastic constant C₄₄": 59.5, "elastic constant C₆₆": 56.6}, "vCPU_hours": 2.1, "longest_run": "Our DFT code, HSE06+D3 relaxation in a fixed cell for the elastic constants (8 atoms, 32 k-points, 3 steps): 2.8 min on 16 vCPUs (Intel Xeon)"}, {"method": "HSEsol", "program": "our DFT code", "structure_from": "HSEsol", "calculation": "small strains in a hybrid", "notes": ["Our DFT code strained the relaxed crystal in HSEsol. Its stresses are corrected for a coarse k-mesh by runs of r²SCAN."], "values": {"bulk modulus": 89.1, "isotropic shear modulus": 44.6, "isotropic Young's modulus": 115, "isotropic Poisson's ratio": 0.286, "elastic constant C₁₁": 135, "elastic constant C₁₂": 64.7, "elastic constant C₁₃": 71.4, "elastic constant C₃₃": 118, "elastic constant C₄₄": 59.7, "elastic constant C₆₆": 57.4}, "vCPU_hours": 1.5, "longest_run": "Our DFT code, HSEsol relaxation in a fixed cell for the elastic constants (8 atoms, 32 k-points, 3 steps): 1.7 min on 16 vCPUs (AMD EPYC)"}, {"method": "PBE0", "program": "our DFT code", "structure_from": "PBE0", "calculation": "small strains in a hybrid", "notes": ["Our DFT code strained the relaxed crystal in PBE0. Its stresses are corrected for a coarse k-mesh by runs of r²SCAN."], "values": {"bulk modulus": 84.4, "isotropic shear modulus": 43.9, "isotropic Young's modulus": 112, "isotropic Poisson's ratio": 0.278, "elastic constant C₁₁": 130, "elastic constant C₁₂": 59.6, "elastic constant C₁₃": 67.1, "elastic constant C₃₃": 112, "elastic constant C₄₄": 59.0, "elastic constant C₆₆": 55.6}, "vCPU_hours": 0.39, "longest_run": "Our DFT code, r²SCAN relaxation in a fixed cell for the elastic constants (8 atoms, 5×5×5 k-mesh, 4 steps): 21 s on 4 vCPUs (Intel Xeon)"}, {"method": "r²SCAN0", "program": "our DFT code", "structure_from": "r²SCAN0", "calculation": "small strains in a hybrid", "notes": ["Our DFT code strained the relaxed crystal in r²SCAN0. Its stresses are corrected for a coarse k-mesh by runs of r²SCAN."], "values": {"bulk modulus": 88.6, "isotropic shear modulus": 45.5, "isotropic Young's modulus": 117, "isotropic Poisson's ratio": 0.281, "elastic constant C₁₁": 136, "elastic constant C₁₂": 62.3, "elastic constant C₁₃": 71.1, "elastic constant C₃₃": 117, "elastic constant C₄₄": 61.6, "elastic constant C₆₆": 57.7}, "vCPU_hours": 0.54, "longest_run": "Our DFT code, r²SCAN relaxation in a fixed cell for the elastic constants (8 atoms, 5×5×5 k-mesh, 5 steps): 41 s on 16 vCPUs (Intel Xeon)"}, {"method": "r²SCANh", "program": "our DFT code", "structure_from": "r²SCANh", "calculation": "small strains in a hybrid", "notes": ["Our DFT code strained the relaxed crystal in r²SCANh. Its stresses are corrected for a coarse k-mesh by runs of r²SCAN."], "values": {"bulk modulus": 85.4, "isotropic shear modulus": 43.7, "isotropic Young's modulus": 112, "isotropic Poisson's ratio": 0.281, "elastic constant C₁₁": 131, "elastic constant C₁₂": 60.2, "elastic constant C₁₃": 68.6, "elastic constant C₃₃": 113, "elastic constant C₄₄": 59.3, "elastic constant C₆₆": 55.3}, "vCPU_hours": 0.44, "longest_run": "Our DFT code, r²SCANh relaxation in a fixed cell for the elastic constants (8 atoms, 32 k-points, 1 step): 30 s on 16 vCPUs (AMD EPYC)"}], "the RPA": [{"method": "RPA", "program": "VASP 6.6.1; our DFT code", "structure_from": "r²SCAN", "calculation": "the RPA on the bulk modulus", "uncertainty_of_the_calculation": {"bulk modulus": 4.5}, "values": {"bulk modulus": 86.1}}], "quantum Monte Carlo and coupled clusters": [{"method": "AFQMC, under hydrostatic pressure", "program": "Our DFT code; VASP 6.6.1", "structure_from": "r²SCAN", "calculation": "AFQMC on the volume", "qualified_as": {"bulk modulus": "in a supercell of 8 atoms, carried to the infinite crystal by the RPA"}, "uncertainty_of_the_calculation": {"bulk modulus": 7.0}, "notes": ["Our DFT code calculated the energy by auxiliary-field quantum Monte Carlo (AFQMC) at 19.22, 21.24 and 23.47 Å³ per atom, in a supercell of 8 atoms at one k-point, with a basis made from PBEsol's orbitals. VASP carried it to the infinite crystal by the random-phase approximation (RPA) on Hartree–Fock orbitals. The cell's shape changes as it does under a slight pressure in r²SCAN. At each volume, r²SCAN relaxed the atoms."], "values": {"bulk modulus": 88.8}}]}, "without_a_value": [{"methods": ["quasi-harmonic phonons in a learned potential (potential: PET-OMat), on r²SCAN in our DFT code"], "why": "It ran, and gave no value of this that we count. Its report says: The bulk modulus, 73.8 GPa in the static crystal, changes far more steeply with that than a crystal's usually does. So the 65.1 GPa that it comes to when warm isn't counted as a result, and the coefficients, which are divided by it, are less sure."}]}